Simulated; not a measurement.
{"formula": "Sc5MnRh6", "space_group": "Immm", "property": "electric field gradients and quadrupole couplings", "method": {"name": "r²SCAN", "program": "dft", "known_error": "In our tests on 74 crystals, none a known magnet or with a U, 83 quadrupole couplings lay typically 10% from the measured ones, but small ones can be far off, and in four salts with nearly degenerate d orbitals Fe's Mössbauer splittings were mostly 1.6 to 3 times too large."}, "notes": ["The gradients are those of the magnetic state, whose order, uneven filling of the orbitals or slight distortion can give a site a gradient or an asymmetry that the structure's symmetry forbids. An NQR line leaves out the hyperfine field of that order, which would split it.", "The remaining notes are on the crystal's structure and ground state.", "r²SCAN can give a metal moments that are too large, or that the real one lacks, and can choose the wrong order."], "caution": "Some of these results are doubtful; see the notes after them.", "values": {"sites": null}, "structure": {"cell": {"a": 4.491, "b": 6.387, "c": 13.469}, "sites": [["Sc", "2a", 0, 0, 0], ["Sc", "4i", 0, 0, 0.3405], ["Sc", "4j", 0.5, 0, 0.1689], ["Mn", "2d", 0.5, 0, 0.5], ["Rh", "4h", 0, 0.2526, 0.5], ["Rh", "8l", 0, 0.25, 0.1663]], "relaxed_in": "r²SCAN", "starting_structure": "a calculated one from the Alexandria database"}, "ground_state": {"method": "r²SCAN", "program": "dft", "energy_above_hull_meV_per_atom": 3, "magnetic_order": "ferromagnetic"}, "notes_on_the_results": {"notes": ["The gradients are for atoms at rest. Vzz is the tensor's principal value of largest size, in 10²¹ V/m², and η its asymmetry. C_Q is the size of eQVzz/h, for ⁴⁵Sc, which has spin 7/2 and Q = −220 mb (Stone, IAEA, INDC(NDS)-0833, 2021). A site's number counts its element's sites in the structure's order. None is given as a value, since a gradient at Sc didn't settle.", "At Sc1, Vzz = +0.84 along c and η = 0.47, so ⁴⁵Sc has C_Q = 4.46 MHz and its highest NQR line at 0.935 MHz. A coarser mesh of k-points changes it by 7%.", "The gradient at Sc2 didn't settle, since its Vzz of about −0.26 changes by 0.08 on a coarser mesh of k-points.", "The gradient at Sc3 didn't settle, since its Vzz of about +0.14 changes by 0.08 on a coarser mesh of k-points.", "Vzz at other sites: Mn −0.24 (with η = 0.91, so of unsure sign), Rh1 +4.33 (with η = 0.90, so of unsure sign), Rh2 −4.56.", "At another element's site that isn't called unsure, a coarser mesh of k-points may change the gradient by up to a quarter, or by 0.04 × 10²¹ V/m² where it is small."]}, "run_times": {"this_property": ["r²SCAN single point with electric field gradients, 2 runs (12 atoms, spin-polarised): 39 s (480 k-points) and 46 s (960 k-points) on 16 vCPUs (AMD EPYC)."]}}